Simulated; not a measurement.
{"formula": "K2MoOS3", "space_group": "Pnma", "property": "effective masses", "method": {"name": "r²SCAN+rVV10 without spin–orbit coupling or phonons, as the bare bands' conductivity masses, averaged over each edge's carriers at 300 K", "program": "The DFT code and BoltzTraP2 26.3.1", "known_error": "In our tests against HSE06 with spin–orbit coupling, r²SCAN's mean masses were 8% off for the electrons of 12 semiconductors and 13% off for the holes of nine, which were mostly too light."}, "notes": ["A carrier's mass is the harmonic mean over directions.", "The distance to the next band is the least at one k-point, among the states within 0.1 eV of the edge.", "The remaining notes are on the crystal's structure and ground state.", "The gap in r²SCAN+rVV10 is typically 20 to 30% too narrow, by our tests."], "values": {"electron_mass_mₑ": 1.3, "electron_masses_by_direction_mₑ": {"along b": 0.72, "along a": 1.8, "along c": 2.8}, "electron_density_of_states_mass_mₑ": 1.5, "effective_density_of_conduction_states_at_300_K_per_cm3": 4.5e+19, "conduction_bottom_at": "Γ", "distance_to_the_next_conduction_band_eV": 0.03, "hole_mass_mₑ": 1.9, "hole_masses_by_direction_mₑ": {"along b": 0.99, "along a": 2.1, "along c": 7.5}, "hole_density_of_states_mass_mₑ": 3.2, "effective_density_of_valence_states_at_300_K_per_cm3": 1.4e+20, "valence_top_at": "Γ", "distance_to_the_next_valence_band_eV": 0.0}, "structure": {"cell": {"a": 9.014, "b": 6.993, "c": 11.16}, "sites": [["K", "4c", 0.049, 0.25, 0.1912], ["K", "4c", 0.3431, 0.25, 0.8729], ["Mo", "4c", 0.2611, 0.25, 0.5443], ["O", "4c", 0.2454, 0.25, 0.3893], ["S", "4c", 0.4958, 0.25, 0.5986], ["S", "8d", 0.1523, 0.5028, 0.6217]], "relaxed_in": "r²SCAN+rVV10", "starting_structure": "a calculated one from the Open Quantum Materials Database"}, "ground_state": {"method": "r²SCAN+rVV10", "program": "dft", "energy_above_hull_meV_per_atom": 11, "magnetic_order": "none"}, "run_times": {"this_property": ["r²SCAN+rVV10 single point with band energies, 6 runs (28 atoms, 18 k-points): from 9 s (bands at 4 k-points) to 2.4 min (bands at 320 k-points) on 16 vCPUs (Intel Xeon), summing to 6.8 min.", "BoltzTraP2, band interpolation and Boltzmann transport (28 atoms, 12 bands, 326 irreducible k-points): 7 s on 4 vCPUs (AMD EPYC).", "Together these used 1.8 vCPU-hours."]}}